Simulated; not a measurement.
{"series": "Guests making the same hops into vacancies of amorphous Ru₅₀Ta₅₀, in which only the guest changes", "guest": "Zr", "host": "amorphous Ru₅₀Ta₅₀", "what": "One Zr atom on a site of Ru or Ta, hopping into a vacancy of that site's element beside it. A real glass needn't diffuse by vacancies, which can close up, above all when it's warm.", "method": "Plane-wave PAW DFT in our DFT code, in neutral cells at the host's own lattice, with a Gaussian smearing of 0.1 eV and no vibrational terms. r²SCAN relaxed the atoms to about 0.025 eV/Å, and ran climbing-image elastic bands to 0.06, at the one k-point (¼, ¼, ¼) and without the program's default test that a top has only one unstable direction. Its energies are single points with a search for lower electronic states, on a shifted 2×2×2 mesh, with a smooth cutoff centred on 510 eV, and are extrapolated to no smearing. PBEsol and RPBE have the same structures, scaled to the host's volume in that functional, with no relaxation or search of their own, so a very low barrier can come out negative. They start from r²SCAN's state, or for a foreign guest from V to Ni afresh, with a moment on it.", "search": "The learned potential PET-MAD-S 1.6 tried 24 random vacancies, each with up to three of its nearest like atoms. 15 stayed open at both ends of a hop with a barrier, and each took its easiest such hop. r²SCAN ran 12 of them for the host's own atom, and these are among those that it confirmed. So they aren't a fair sample of all its sites, and probably favour that atom over a guest. A guest starts from that atom's band. The potential also relaxed three bowed paths for it, and r²SCAN ran the lowest that went another way, if that was about as low. Other neighbours' hops, and the vacancy's way back round the guest, weren't tried.", "definitions": "The substitution energy is that of exchanging a host atom for the guest, with both elements as reservoirs. It and the binding count from any lower state to which the host relaxed once its atom was put back (host_settled_by_eV). A vacancy's formation energy is against its own element too. The binding is positive where the guest makes the vacancy cheaper to form. The barrier is the path's top over its start. The activation over the host's own atom is the guest's barrier, less that atom's on the same hop and less the binding. An element's reference is its crystal, relaxed in each functional: hexagonal close-packed Zr; hexagonal close-packed Ru; body-centred cubic Ta. A rate is (kT/h) exp(−barrier/kT), with that prefactor assumed, for a guest that is already at the start. It ignores the hop back, and so is no rate of diffusion. Neighbours lie within 0.45 Å of the sum of the two covalent radii. Charges and volumes are Bader's, and are null where the program warned of unstable basins at or beside the guest, and for Be, whose charges proved erratic. Moments are Hirshfeld's, and in a host that is otherwise no magnet a small one on the cell alone may be an artefact. atoms_near lists those within 3.6 Å of the guest, by their x, y and z from it in Å. band is at the one k-point, and gives each image's distance of the guest from its start in Å, and its energy in eV. Of the other bands, an unfinished one was usually stopped as too high, so its top is no saddle, and one to no well ends under 0.05 eV below its top. band's_warnings are the program's own codes. estimated_change_at_a_relaxed_volume_eV comes from the pressures and the bulk modulus, and isn't included in any value.", "lab_check": "This missed its check. In 14 cases in glasses of metals alone, changes between guests in the main method's mean activation over the host's own atom were set against those in measured activation energies of diffusion (Hahn et al., 1987; Dörner and Mehrer, 1991; Sharma et al., 1994; Faupel et al., 2003). They were off by a mean of 0.28 eV, or 99% of their measured size, and 3 of the 6 over 0.3 eV had the right sign. No barrier, binding, substitution energy or vacancy's energy was checked by itself.", "known_errors": "Sites differ, and one guest's barriers in one host scatter by a median 60% of their mean. A missed path leaves a barrier too high. Twice as many bowed paths from another seed moved 48 barriers by a mean of 0.000 eV (0.0% of their mean size). Going from the one k-point to the mesh moved 1309 barriers of voids and vacancies by a mean of 0.05 eV (5% of their mean size), and a 3×3×3 mesh then moved 16 voids' barriers by a mean of 0.02 eV (1% of their mean size). VASP's r²SCAN, on the same structures, differed from 23 barriers by a mean of 0.005 eV (0.5% of their mean size). The test of a top's order left 13 voids' barriers unchanged, 12 of them in metallic glasses. Three more, in trial cells of nitrides, gave no comparison, as the repeat found a lower start. No larger cell was tried.", "the_host": {"cells": "3 periodic cells with no surface, chosen from four or five for a low energy and no strong Bragg peak, though so small a cell can be partly ordered or demixed. Learned potentials quenched them from the melt (NEP89, under 1 GPa, at about 9 K/ps; PET-MAD-S 1.6 at about 60 and 70 K/ps). The learned PET-MAD-S 1.6 annealed each briefly and kept whichever of 550 or more local disturbances, swaps of unlike atoms among them, lowered it, and r²SCAN relaxed it to about zero stress. Such a glass can still settle further, and a deposited film can be more porous, less pure or crystalline.", "atoms_in_a_cell": {"Ru": 50, "Ta": 50}, "in_r²SCAN_without_spin": {"density_g_cm3": 14.5, "one_cell's_rough_bulk_modulus_GPa": 250, "states_at_the_Fermi_level_per_eV_and_atom": 0.72, "mean_Bader_charges_e": {"Ru": -1.0, "Ta": 1.0}}}, "over_the_hops": {"on_Ru_sites": {"substitution_energy_eV": {"count": 2, "mean": {"r²SCAN": 0.77, "PBEsol": 0.74, "RPBE": 0.7}, "r²SCAN's_range": [0.72, 0.82], "r²SCAN's_standard_error": 0.05, "methods'_agreement_beyond_0.05_eV": {"on_each_member's_sign": {"agree": 2, "disagree": 0}, "on_each_pair's_order": {"agree": 1, "disagree": 0}}}, "binding_to_the_vacancy_eV": {"count": 1, "mean": {"r²SCAN": 0.16, "PBEsol": 0.26, "RPBE": 0.17}, "methods'_agreement_beyond_0.05_eV": {"on_each_member's_sign": {"agree": 1, "disagree": 0}}}, "barrier_eV": {"count": 2, "mean": {"r²SCAN": 0.14, "PBEsol": 0.12, "RPBE": 0.12}, "r²SCAN's_range": [0.09, 0.19], "r²SCAN's_standard_error": 0.05, "methods'_agreement_beyond_0.05_eV": {"on_each_member's_sign": {"agree": 1, "disagree": 0, "too_close_to_tell": 1}, "on_each_pair's_order": {"agree": 1, "disagree": 0}}}, "activation_over_the_host's_own_atom_eV": {"count": 1, "mean": {"r²SCAN": -1.17, "PBEsol": -1.14, "RPBE": -1.01}, "methods'_agreement_beyond_0.05_eV": {"on_each_member's_sign": {"agree": 1, "disagree": 0}}}}, "on_Ta_sites": {"substitution_energy_eV": {"count": 2, "mean": {"r²SCAN": -0.19, "PBEsol": -0.22, "RPBE": -0.19}, "r²SCAN's_range": [-0.31, -0.08], "r²SCAN's_standard_error": 0.11, "methods'_agreement_beyond_0.05_eV": {"on_each_member's_sign": {"agree": 2, "disagree": 0}, "on_each_pair's_order": {"agree": 1, "disagree": 0}}}, "binding_to_the_vacancy_eV": {"count": 2, "mean": {"r²SCAN": 0.28, "PBEsol": 0.27, "RPBE": 0.24}, "r²SCAN's_range": [0.16, 0.39], "r²SCAN's_standard_error": 0.11, "methods'_agreement_beyond_0.05_eV": {"on_each_member's_sign": {"agree": 2, "disagree": 0}, "on_each_pair's_order": {"agree": 1, "disagree": 0}}}, "barrier_eV": {"count": 2, "mean": {"r²SCAN": 0.49, "PBEsol": 0.46, "RPBE": 0.47}, "r²SCAN's_range": [0.17, 0.81], "r²SCAN's_standard_error": 0.32, "methods'_agreement_beyond_0.05_eV": {"on_each_member's_sign": {"agree": 2, "disagree": 0}, "on_each_pair's_order": {"agree": 1, "disagree": 0}}}, "activation_over_the_host's_own_atom_eV": {"count": 2, "mean": {"r²SCAN": -0.62, "PBEsol": -0.56, "RPBE": -0.55}, "r²SCAN's_range": [-0.71, -0.53], "r²SCAN's_standard_error": 0.09, "methods'_agreement_beyond_0.05_eV": {"on_each_member's_sign": {"agree": 2, "disagree": 0}, "on_each_pair's_order": {"agree": 1, "disagree": 0}}}}}, "hops": [{"hop": 1, "cell": 1, "between_sites_of": "Ru", "no_binding": "The guest's places with and without the vacancy are 1.2 Å apart, so the difference between two sites might count as binding.", "barrier_eV": {"r²SCAN": 0.09, "PBEsol": 0.05, "RPBE": 0.03}, "end_over_start_eV": {"r²SCAN": -0.24, "PBEsol": -0.27, "RPBE": -0.32}, "substitution_energy_eV": {"r²SCAN": 0.82, "PBEsol": 0.8, "RPBE": 0.76}, "barrier_of_the_host's_own_atom_eV": {"r²SCAN": 0.21, "PBEsol": 0.24, "RPBE": 0.19}, "vacancy's_formation_energy_with_no_guest_eV": {"r²SCAN": 2.15, "PBEsol": 2.3, "RPBE": 2.03}, "log10_of_the_hop's_rate_per_s": {"100 °C": {"r²SCAN": 11.6, "PBEsol": 12.2, "RPBE": 12.4, "spread": 0.8}, "400 °C": {"r²SCAN": 12.5, "PBEsol": 12.8, "RPBE": 12.9, "spread": 0.4}}, "in_r²SCAN": {"with_no_vacancy": {"distance_from_the_site_Å": 0.2, "neighbours": {"Ru": {"count": 7, "shortest_Å": 2.58, "mean_Å": 2.88}, "Ta": {"count": 6, "shortest_Å": 2.78, "mean_Å": 2.94}}, "charge_e": 1.26, "volume_Å³": 12.7, "moment_μB": 0.0}, "at_the_start": {"neighbours": {"Ru": {"count": 7, "shortest_Å": 2.43, "mean_Å": 3.18}, "Ta": {"count": 8, "shortest_Å": 2.74, "mean_Å": 3.1}}, "charge_e": 1.16, "volume_Å³": 14.8, "moment_μB": 0.0, "atoms_near": "Ru -1.53 -1.81 -0.53; Ta 0.76 2.20 1.43; Ta 2.34 1.03 -1.33; Ta -2.28 0.32 1.75; Ta 0.62 -1.41 -2.45; Ru -0.62 -2.34 1.98; Ru 2.72 -1.54 -0.47; Ta 2.04 -0.97 2.25; Ru 0.60 2.99 -1.13; Ta -0.07 1.49 -2.96; Ru -0.08 0.08 3.33; Ta 0.69 -3.30 0.08; Ru -1.53 2.96 0.67; Ta -2.38 -0.10 -2.56; Ru 3.26 1.01 1.04"}, "at_the_top": {"neighbours": {"Ru": {"count": 5, "shortest_Å": 2.47, "mean_Å": 3.12}, "Ta": {"count": 7, "shortest_Å": 2.74, "mean_Å": 3.05}}, "charge_e": null, "moment_μB": 0.0, "atoms_near": "Ru -0.89 -2.30 -0.21; Ta 1.44 1.48 1.81; Ta -1.75 -0.11 2.23; Ta 0.45 1.16 -2.65; Ta 1.13 -1.78 -2.09; Ru 1.17 2.63 -0.76; Ta -1.86 -0.50 -2.31; Ta 2.81 0.61 -0.95; Ru -0.78 2.73 1.22; Ru -3.41 -0.51 -0.35; Ru -0.12 -2.71 2.36"}, "moving_most_across_the_top": "the guest", "at_the_end": {"neighbours": {"Ru": {"count": 6, "shortest_Å": 2.58, "mean_Å": 2.84}, "Ta": {"count": 7, "shortest_Å": 2.78, "mean_Å": 3.15}}, "charge_e": 1.16, "volume_Å³": 14.2, "moment_μB": 0.0}, "jump_Å": 1.97, "neighbours_left_behind": 6, "other_atoms_that_moved_over_1_Å": [], "band": [[0.0, 0.0], [0.1, -0.01], [0.2, -0.01], [0.8, 0.06], [1.2, -0.05], [1.6, -0.15], [2.0, -0.21]], "band's_warnings": ["neb_end_point"], "moved_with_spin": false, "rise_in_the_cell's_pressure_from_start_to_top_GPa": 0.01, "estimated_change_at_a_relaxed_volume_eV": {"barrier": 0.0}}}, {"hop": 2, "cell": 1, "between_sites_of": "Ta", "barrier_eV": {"r²SCAN": 0.17, "PBEsol": 0.23, "RPBE": 0.18}, "end_over_start_eV": {"r²SCAN": -0.79, "PBEsol": -0.67, "RPBE": -0.7}, "substitution_energy_eV": {"r²SCAN": -0.08, "PBEsol": -0.14, "RPBE": -0.09}, "binding_to_the_vacancy_eV": {"r²SCAN": 0.39, "PBEsol": 0.39, "RPBE": 0.34}, "activation_over_the_host's_own_atom_eV": {"r²SCAN": -0.71, "PBEsol": -0.63, "RPBE": -0.63}, "barrier_of_the_host's_own_atom_eV": {"r²SCAN": 0.49, "PBEsol": 0.47, "RPBE": 0.48}, "vacancy's_formation_energy_with_no_guest_eV": {"r²SCAN": 2.5, "PBEsol": 2.61, "RPBE": 2.3}, "log10_of_the_hop's_rate_per_s": {"100 °C": {"r²SCAN": 10.6, "PBEsol": 9.8, "RPBE": 10.4, "spread": 0.8}, "400 °C": {"r²SCAN": 11.9, "PBEsol": 11.5, "RPBE": 11.8, "spread": 0.4}}, "in_r²SCAN": {"with_no_vacancy": {"distance_from_the_site_Å": 0.0, "neighbours": {"Ru": {"count": 8, "shortest_Å": 2.78, "mean_Å": 3.07}, "Ta": {"count": 7, "shortest_Å": 2.68, "mean_Å": 3.04}}, "charge_e": 1.29, "volume_Å³": 13.5, "moment_μB": 0.0}, "at_the_start": {"neighbours": {"Ru": {"count": 8, "shortest_Å": 2.7, "mean_Å": 3.02}, "Ta": {"count": 7, "shortest_Å": 2.78, "mean_Å": 3.27}}, "charge_e": 1.4, "volume_Å³": 14.1, "moment_μB": 0.0, "atoms_near": "Ru -0.17 -1.54 2.21; Ta -2.02 0.79 1.74; Ta 0.94 -0.60 -2.57; Ru 0.82 -2.60 -0.64; Ru 1.72 2.20 -0.32; Ru 2.71 -0.27 -0.71; Ru 0.55 1.89 2.37; Ru -2.42 1.88 -0.72; Ta -0.51 3.16 0.38; Ta -1.66 -2.74 0.50; Ru -3.19 -0.67 -0.24; Ta -0.29 2.25 -2.42; Ru -1.56 -2.22 -2.24"}, "at_the_top": {"neighbours": {"Ru": {"count": 6, "shortest_Å": 2.55, "mean_Å": 2.83}, "Ta": {"count": 7, "shortest_Å": 2.9, "mean_Å": 3.42}}, "charge_e": 1.45, "volume_Å³": 14.6, "moment_μB": 0.0, "atoms_near": "Ru -0.85 -1.79 1.61; Ru 2.23 -0.30 -1.45; Ru 1.12 2.16 -1.12; Ru -0.18 2.12 1.73; Ru 0.15 -2.51 -1.34; Ta -2.66 0.74 0.88; Ta 0.21 -0.56 -3.14; Ta -1.06 3.19 -0.44; Ta 2.38 -2.46 0.20; Ru 3.23 1.11 0.66; Ta -2.29 -2.71 -0.32; Ta -0.95 0.33 3.42"}, "moving_most_across_the_top": "the guest", "at_the_end": {"neighbours": {"Ru": {"count": 9, "shortest_Å": 2.56, "mean_Å": 2.98}, "Ta": {"count": 5, "shortest_Å": 2.99, "mean_Å": 3.24}}, "charge_e": 1.51, "volume_Å³": 13.8, "moment_μB": 0.0}, "jump_Å": 2.28, "neighbours_left_behind": 8, "other_atoms_that_moved_over_1_Å": [], "band": [[0.0, 0.0], [0.4, 0.08], [0.8, 0.14], [1.0, 0.15], [1.2, 0.08], [1.6, -0.14], [1.9, -0.38], [2.1, -0.63], [2.3, -0.72]], "moved_with_spin": false, "rise_in_the_cell's_pressure_from_start_to_top_GPa": 0.35, "estimated_change_at_a_relaxed_volume_eV": {"barrier": 0.01}}}, {"hop": 3, "cell": 2, "between_sites_of": "Ru", "doubts": ["At the start, the guest lies over 1 Å from its place in the hop of the host's own atom."], "barrier_eV": {"r²SCAN": 0.19, "PBEsol": 0.2, "RPBE": 0.2}, "end_over_start_eV": {"r²SCAN": -0.31, "PBEsol": -0.27, "RPBE": -0.29}, "substitution_energy_eV": {"r²SCAN": 0.72, "PBEsol": 0.67, "RPBE": 0.64}, "binding_to_the_vacancy_eV": {"r²SCAN": 0.16, "PBEsol": 0.26, "RPBE": 0.17}, "activation_over_the_host's_own_atom_eV": {"r²SCAN": -1.17, "PBEsol": -1.14, "RPBE": -1.01}, "barrier_of_the_host's_own_atom_eV": {"r²SCAN": 1.19, "PBEsol": 1.08, "RPBE": 1.04}, "vacancy's_formation_energy_with_no_guest_eV": {"r²SCAN": 2.29, "PBEsol": 2.21, "RPBE": 2.06}, "log10_of_the_hop's_rate_per_s": {"100 °C": {"r²SCAN": 10.4, "PBEsol": 10.2, "RPBE": 10.2, "spread": 0.2}, "400 °C": {"r²SCAN": 11.7, "PBEsol": 11.7, "RPBE": 11.7, "spread": 0.0}}, "in_r²SCAN": {"with_no_vacancy": {"distance_from_the_site_Å": 0.3, "neighbours": {"Ru": {"count": 6, "shortest_Å": 2.58, "mean_Å": 2.92}, "Ta": {"count": 8, "shortest_Å": 2.82, "mean_Å": 3.08}}, "charge_e": 1.25, "volume_Å³": 13.4, "moment_μB": 0.0}, "at_the_start": {"neighbours": {"Ru": {"count": 5, "shortest_Å": 2.6, "mean_Å": 2.9}, "Ta": {"count": 8, "shortest_Å": 2.81, "mean_Å": 3.23}}, "charge_e": 1.25, "volume_Å³": 14.8, "moment_μB": 0.0, "atoms_near": "Ru 1.21 -1.62 1.64; Ru -1.65 -0.78 -1.85; Ru -0.68 0.32 2.71; Ta 1.94 1.38 1.50; Ta 0.14 1.42 -2.48; Ta -0.45 2.94 0.20; Ta 0.04 -2.94 -0.56; Ru -2.51 1.69 -0.90; Ta -3.18 -0.67 0.22; Ru 2.09 2.43 -0.95; Ta -1.41 -2.21 2.16"}, "at_the_top": {"neighbours": {"Ru": {"count": 6, "shortest_Å": 2.61, "mean_Å": 3.07}, "Ta": {"count": 10, "shortest_Å": 2.79, "mean_Å": 3.39}}, "charge_e": 1.3, "volume_Å³": 14.9, "moment_μB": 0.0, "atoms_near": "Ru 0.59 -1.44 2.09; Ru -2.21 -0.63 -1.48; Ta -0.58 1.71 -2.12; Ta 1.29 1.55 1.95; Ta -0.59 -2.81 -0.16; Ru 1.44 2.67 -0.52; Ru -1.25 0.58 2.81; Ru -0.09 -1.97 -2.59; Ta -1.07 3.02 0.62; Ta 2.28 -2.37 -0.32"}, "moving_most_across_the_top": "the guest", "at_the_end": {"neighbours": {"Ru": {"count": 5, "shortest_Å": 2.79, "mean_Å": 2.95}, "Ta": {"count": 9, "shortest_Å": 2.89, "mean_Å": 3.2}}, "charge_e": 1.34, "volume_Å³": 14.4, "moment_μB": 0.0}, "jump_Å": 1.82, "neighbours_left_behind": 5, "other_atoms_that_moved_over_1_Å": [], "band": [[0.0, 0.0], [0.0, 0.02], [0.1, -0.01], [0.4, 0.03], [0.8, 0.13], [1.1, 0.03], [1.4, -0.13], [1.6, -0.22], [1.7, -0.27], [1.8, -0.34], [1.8, -0.36]], "band's_warnings": ["neb_end_point"], "moved_with_spin": false, "rise_in_the_cell's_pressure_from_start_to_top_GPa": -0.01, "estimated_change_at_a_relaxed_volume_eV": {"barrier": 0.0}}}, {"hop": 4, "cell": 3, "between_sites_of": "Ta", "barrier_eV": {"r²SCAN": 0.81, "PBEsol": 0.69, "RPBE": 0.76}, "end_over_start_eV": {"r²SCAN": -0.52, "PBEsol": -0.71, "RPBE": -0.47}, "substitution_energy_eV": {"r²SCAN": -0.31, "PBEsol": -0.31, "RPBE": -0.29}, "binding_to_the_vacancy_eV": {"r²SCAN": 0.16, "PBEsol": 0.15, "RPBE": 0.15}, "activation_over_the_host's_own_atom_eV": {"r²SCAN": -0.53, "PBEsol": -0.48, "RPBE": -0.46}, "barrier_of_the_host's_own_atom_eV": {"r²SCAN": 1.18, "PBEsol": 1.02, "RPBE": 1.07}, "vacancy's_formation_energy_with_no_guest_eV": {"r²SCAN": 3.33, "PBEsol": 3.53, "RPBE": 3.11}, "log10_of_the_hop's_rate_per_s": {"100 °C": {"r²SCAN": 2.0, "PBEsol": 3.6, "RPBE": 2.6, "spread": 1.6}, "400 °C": {"r²SCAN": 7.1, "PBEsol": 8.0, "RPBE": 7.5, "spread": 0.9}}, "in_r²SCAN": {"with_no_vacancy": {"distance_from_the_site_Å": 0.0, "neighbours": {"Ru": {"count": 9, "shortest_Å": 2.67, "mean_Å": 2.92}, "Ta": {"count": 6, "shortest_Å": 2.93, "mean_Å": 3.22}}, "charge_e": 1.56, "volume_Å³": 12.9, "moment_μB": 0.0}, "at_the_start": {"neighbours": {"Ru": {"count": 9, "shortest_Å": 2.64, "mean_Å": 2.93}, "Ta": {"count": 5, "shortest_Å": 2.93, "mean_Å": 3.26}}, "charge_e": 1.54, "volume_Å³": 13.5, "moment_μB": 0.0, "atoms_near": "Ru -2.46 0.18 0.95; Ru -1.86 -0.80 -1.76; Ru 1.32 0.46 -2.37; Ru -1.20 2.53 0.06; Ru 1.23 -2.44 1.05; Ta 1.77 -0.14 2.33; Ru 1.08 -2.17 -1.77; Ru -0.72 1.36 2.64; Ru 2.93 1.40 0.04; Ta -1.21 1.65 -2.53; Ru -1.14 -1.56 2.62; Ta 3.05 -1.07 -0.44; Ta 1.13 2.69 1.69; Ta 1.30 2.92 -1.36"}, "at_the_top": {"neighbours": {"Ru": {"count": 8, "shortest_Å": 2.53, "mean_Å": 2.91}, "Ta": {"count": 5, "shortest_Å": 3.31, "mean_Å": 3.47}}, "charge_e": 1.5, "volume_Å³": 14.4, "moment_μB": 0.0, "atoms_near": "Ru 2.04 -1.21 0.89; Ru -1.29 0.82 -2.06; Ru -1.90 1.53 0.82; Ru -0.53 -0.25 2.57; Ru 1.74 -0.78 -1.99; Ru 1.57 1.90 -1.95; Ta 2.28 1.23 2.07; Ta -0.30 -1.87 -2.82; Ta 1.25 -3.09 -0.76; Ru -0.27 3.40 -0.27; Ta -3.42 0.08 -0.71"}, "moving_most_across_the_top": "the guest", "at_the_end": {"neighbours": {"Ru": {"count": 10, "shortest_Å": 2.6, "mean_Å": 2.98}, "Ta": {"count": 5, "shortest_Å": 3.02, "mean_Å": 3.2}}, "charge_e": 1.55, "volume_Å³": 13.3, "moment_μB": 0.0}, "jump_Å": 3.0, "neighbours_left_behind": 9, "other_atoms_that_moved_over_1_Å": [], "band": [[0.0, 0.0], [0.1, 0.05], [0.5, 0.38], [0.9, 0.59], [1.6, 0.85], [2.2, 0.31], [2.8, -0.32], [3.0, -0.53]], "moved_with_spin": false, "rise_in_the_cell's_pressure_from_start_to_top_GPa": -0.52, "estimated_change_at_a_relaxed_volume_eV": {"barrier": -0.01}}}], "run_times": ["r²SCAN relaxations and elastic bands in our DFT code, for a hop into a vacancy, 4 runs (99 atoms): 35 to 49 s each on one H200.", "searches for lower electronic states, and single points in r²SCAN, PBEsol and RPBE, in our DFT code, 7 runs (99 to 100 atoms): 46 to 170 s each on one H200.", "a search for paths on the learned potential PET-MAD-S 1.6, 4 runs (99 atoms): 327 to 532 s each on 4 vCPUs (AMD EPYC).", "r²SCAN relaxations and elastic bands in our DFT code, for a hop into a vacancy, 4 runs (99 atoms): 38 to 61 s each on one H100.", "searches for lower electronic states, and single points in r²SCAN, PBEsol and RPBE, in our DFT code, 8 runs (99 to 100 atoms): 59 to 197 s each on one H100.", "r²SCAN relaxations in our DFT code, of a guest on the host's site, 4 runs (100 atoms): 226 to 802 s each on 8 vCPUs (AMD EPYC, Intel Xeon).", "r²SCAN relaxation of an element's crystal in our DFT code, 3 runs (1 to 2 atoms): 11 to 12 s each on 8 vCPUs (AMD EPYC).", "PBEsol relaxation of an element's crystal in our DFT code, 3 runs (1 to 2 atoms): 8 to 9 s each on 8 vCPUs (AMD EPYC).", "RPBE relaxation of an element's crystal in our DFT code, 3 runs (1 to 2 atoms): 8 to 9 s each on 8 vCPUs (AMD EPYC)."]}